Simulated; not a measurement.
{"formula": "In3Ga13", "space_group": "Pmm2", "property": "plasma frequency and Fermi velocity", "method": {"name": "r²SCAN", "program": "The DFT code and BoltzTraP2 26.3.1", "known_error": "In our tests on 28 metals, its plasma frequencies missed the measured ones by 13% in the median and were mostly too high, most of all in the magnets Fe and FeSn, at 1.7 and 2.6 times the measured."}, "notes": ["The sums over the Fermi surface are at 300 K, without spin–orbit coupling. The plasma frequency is Drude's, unscreened. All electrons are taken to have one mean free path λ, which isn't calculated. Correlations that make electrons heavier are left out."], "caution": "Some of these results are doubtful; see the notes after them.", "structure": {"cell": {"a": 5.672, "b": 7.981, "c": 7.032}, "sites": [["In", "1a", 0, 0, 0], ["In", "2h", 0.5, 0.2581, 0.1802], ["Ga", "1a", 0, 0, 0.4424], ["Ga", "1c", 0.5, 0, 0.4718], ["Ga", "1c", 0.5, 0, 0.8921], ["Ga", "2f", 0.2411, 0.5, 0.9236], ["Ga", "2f", 0.2648, 0.5, 0.4769], ["Ga", "2g", 0, 0.3068, 0.2334], ["Ga", "4i", 0.2366, 0.2271, 0.6904]], "relaxed_in": "r²SCAN", "starting_structure": "a calculated one from the Alexandria database"}, "values": {"plasma_frequency_eV": 7.39, "rms_fermi_velocity_1e5_m_per_s": 10.5, "resistivity_times_mean_free_path_1e-16_ohm_m2": 10.1, "lowest_plasma_frequency_eV": 6.87, "highest_plasma_frequency_eV": 7.92, "resistivity_times_mean_free_path_along_best_axis_1e-16_ohm_m2": 8.81, "resistivity_times_mean_free_path_along_worst_axis_1e-16_ohm_m2": 11.9}, "ground_state": {"method": "r²SCAN", "program": "dft", "energy_above_hull_meV_per_atom": 89, "magnetic_order": "none"}, "notes_on_the_results": {"notes": ["The plasma frequency is 7.92 eV along a, 7.34 along c and 6.87 along b, with a root mean square of 7.39. On their own k-mesh, these sums have 0.38 states per eV and atom at the Fermi level.", "The resistivity times λ is 8.81 × 10⁻¹⁶ Ω m² along a, 10.2 along c and 11.9 along b, with a harmonic mean of 10.1.", "A check of the slopes at some points suggests that the interpolation makes the plasma frequency about 4% too low.", "The remaining notes are on the crystal's structure and ground state.", "The crystal's relaxation began in space group Pm with 16 atoms in the primitive cell, and ended within 0.03 Å of the higher symmetry of space group Pmm2."]}, "run_times": {"this_property": ["r²SCAN single point with band energies, 19 runs (16 atoms, 144 k-points): from 36 s (bands at 78 k-points) to 2.9 min (bands at 1,473 k-points) on 16 vCPUs, summing to 31 min.", "BoltzTraP2, band interpolation and Boltzmann transport, 4 runs (16 atoms): from 11 s (12 bands, 78 irreducible k-points) to 26 s (12 bands, 1,359 irreducible k-points) on 4 vCPUs (Intel Xeon), summing to 73 s.", "BoltzTraP2, band interpolation and Boltzmann transport, 2 runs (16 atoms, 13 bands): 54 s (3,723 irreducible k-points) and 5.1 min (10,308 irreducible k-points) on 32 vCPUs (Intel Xeon).", "Together these used 12 vCPU-hours."]}}